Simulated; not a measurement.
{"formula": "La4Ir6O19", "space_group": "I23", "property": "a calculation that gave no result", "of": {"calculation": "a fit to the energies of spin orders", "settings": {"transition": "Curie"}}, "method": {"name": "a fit to the energies of spin orders, for the crystal as relaxed in r²SCAN", "program": "The DFT code for the ground state"}, "notes": ["The remaining notes are on the crystal's structure and ground state.", "With spin–orbit coupling a gap in r²SCAN is usually too narrow, so it needn't be nearer the real one than the gap without.", "The magnetic orders were compared without spin–orbit coupling, which is strong on Ir, and can change which is lowest.", "r²SCAN can choose the wrong magnetic order, or give one to a crystal that really has none."], "caution": "The crystal's structure or ground state is in some doubt; see the notes after the results.", "structure": {"cell": {"a": 9.064}, "sites": [["La", "8c", 0.158, 0.158, 0.158], ["Ir", "12e", 0.1483, 0.5, 0], ["O", "2a", 0, 0, 0], ["O", "12d", 0.3313, 0, 0], ["O", "24f", 0.0214, 0.2849, 0.6651]], "relaxed_in": "r²SCAN", "starting_structure": "a calculated one from the Alexandria database"}, "ground_state": {"method": "r²SCAN", "program": "dft", "energy_above_hull_meV_per_atom": 19, "magnetic_order": "ferrimagnetic"}, "notes_on_the_results": {"notes": ["Like atoms have unlike moments in this crystal, so its orders don't differ by their spins' directions alone.", "The remaining notes are on the crystal's structure and ground state.", "Against the structure on which the magnetic orders were first compared, the lowest one's relaxation shifts atoms by up to 0.08 Å.", "Without a U, the gap in r²SCAN of a compound with moments on an open d shell can be several times too narrow."]}}